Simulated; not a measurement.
{"formula": "CuBr", "space_group": "F-43m", "property": "the elastic constants, and the bulk, shear and Young's moduli", "method": {"name": "small strains, starting from the crystal as relaxed in BLYP", "program": "our DFT code", "run_in": "BLYP", "as_run": ["Our DFT code strained the relaxed crystal, in BLYP."], "in_general": "The cell is strained slightly along each independent direction, its atoms are relaxed, and the elastic constants are read from the stresses, in the ground state's own method and magnetic order. The moduli are Hill's means for a dense polycrystal at 0 K. They say how a perfect crystal gives at first, and nothing of when it yields or breaks. Our DFT code, VASP or ABINIT gives the forces and stresses, and our own scripts fit the constants to them. Outside our DFT code they also relax the atoms, and they correct VASP's stress for its cutoff."}, "notes": ["Our DFT code strained the relaxed crystal, in BLYP."], "values": {"bulk_modulus_in_GPa": 35, "shear_modulus_in_GPa": 12, "Young's_modulus_in_GPa": 33}, "structure": {"cell": {"a": 5.872}, "sites": [["Cu", "4a", 0, 0, 0], ["Br", "4c", 0.25, 0.25, 0.25]], "relaxed_in": "BLYP", "starting_structure": "a measured one from the Crystallography Open Database"}, "notes_on_the_results": {"notes": ["Elastic constants in GPa (atoms relaxed under strains of about 1%): C₁₁ = 43.9, C₁₂ = 30.0, C₄₄ = 18.4.", "A polycrystal, by Hill's mean: bulk modulus 34.7 GPa, shear modulus 12.5 GPa, Young's modulus 33.4 GPa, Poisson's ratio 0.34."]}, "run_times": {"this_calculation": ["Our DFT code, BLYP relaxation in a fixed cell for the elastic constants, 2 runs (2 atoms, 20×20×20 k-mesh, 3 steps): 15 to 65 s each on 16 vCPUs (Intel Xeon)."]}}